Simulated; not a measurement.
{"defect": "N in place of Si", "passivant": "H", "place": "2.1 Å into the Si from interface 1, Si(001) under Si₄O₅N₂", "stack": "Si₄O₅N₂ on Si(001)", "series": ["H beside N on the Si site of Si in a stack of Si₄O₅N₂ on Si(001), by its depth at interface 1, Si(001) under Si₄O₅N₂"], "model": "The clean cell has 236 atoms and is 11.5 × 11.5 Å in the plane. It repeats 18 Å of Si and 11 Å of amorphous Si₄O₅N₂, with no vacuum. In the plane the Si has r²SCAN's lattice constant (a = 5.444 Å). The film is one small, fully bonded network of about 2.4 g/cm³, which stands in for the glass. The channel's atoms with one, two and three bonds to O or N number 4, 4 and 1 at interface 1, and 4, 5 and 3 at interface 2. The cell is one of 48 networks that were annealed by switching bonds under a model of springs, with six H atoms on chosen sorts of site. The learned potential PET-MAD relaxed the lowest, and r²SCAN chose among eight for a low energy, a clean gap, a small field in the channel and a usual density. The cell was aged until 47 anneals and pushes with PET-MAD proposed nothing that r²SCAN put 0.01 eV lower. r²SCAN then relaxed its atoms and its period. A real interface has many local structures, and this is only one.", "method": "Plane-wave PAW DFT in our DFT code, with waves that fade out about a cutoff of 510 eV and end at 561, the one k-point (¼, ¼, ¼) and 0.01 eV of Gaussian smearing. The meta-GGA r²SCAN and the screened hybrid HSE06 each relaxed all the atoms, at a fixed lattice. The learned potential PET-MAD, which knows no charge, relaxed 107 starts of the bare defect and 86 with the passivant, and proposed their forms. Rough neutral single points, and then the relaxed states' orbitals, suggested which charges could be stable with the Fermi level between about -1.6 and 2.7 eV on HSE06's scale below. No charge past ±4 was tried, nor past ±2 in a cell that differs from the clean one only by an O atom or an added H. r²SCAN relaxed the likeliest forms, and any that were built by rule, with the charge +3, +2, +1, 0, −1, −2 or −3 when bare and +2, +1, 0, −1 or −2 with the passivant. In each charge that the bare defect or the passivated one held, it also relaxed any new form among the lowest two that another learned potential found from those forms and 32 or more distortions. For the bare and the passivated defect that search had two rounds, whose starts and forms are counted together, repeats included. The second had more and other distortions, and handed up to twice as many forms to r²SCAN. HSE06 relaxed the lowest of them, and further starts. Each charge's lowest state was then solved again with a free spin and a search for lower electronic states. A charge counts only if it stays at the defect, and its periodic images are removed by this study's own solution of Komsa and Pasquarello's model for layered dielectrics. The single points are only of the charges that HSE06 holds. So small a cell can't show a shallow level. A layer's band edges are calculated apart, in the same functional on a k-mesh, and lined up by the potential at its inner atoms. They are the bulk material's, and lack a thin layer's confinement, though a monolayer's are those of the lone sheet. A crystal's have r²SCAN's shift from spin–orbit coupling, which nothing else has, and a glass's lie in the tails of its bands. No energy has vibrations or temperature.", "known_errors": "Against 10 measured activation energies of H₂'s reaction with dangling bonds and of the H's loss, with zero-point terms, HSE06 was 0.35 eV off on average (16% of their size). That missed our marks, but beat predicting no change between like cases. The others' mean misses were: HISS 0.36 eV (17%), r²SCAN 0.39 eV (18%). At the Si and Ge of a channel, its barriers counted from H₂ in the gas were on average 0.33 eV too low (21%), and its energies to free an H atom 0.48 eV too high (18%). Some of the measured barriers count from H₂ dissolved in the oxide, which could move that first error by 0.1 eV (6%) either way. Those are all in Si, SiGe, SiC or SiO₂, and no other material's, passivant's or step's energy was checked. r²SCAN's anharmonic X–H stretches were on average 2.6% from 12 measured ones, some of them on free surfaces. That failed our check, as it did no better between like cases than predicting no change. Against 10 measured levels of dangling bonds at Si and SiC under SiO₂, HSE06 was 0.58 eV off on average (28% of the gap). That failed our check, as it did no better between like cases than predicting no change. On Si its +1/0 levels were on average 0.31 eV too low (28%), and its 0/−1 levels 0.13 eV too high (12%). On SiC those of a C adatom over a second-layer C, which may not be the measured centre, were 2.01 eV too high (62%). Against 46 measured levels of main-group defects in bulk crystals, placed in the middle of such stacks' channels, HSE06 gave a value for 43, and was 0.13 eV off on average (7% of the gap). That missed our marks, but beat predicting no change between like cases. Against 24 measured levels of transition metals placed likewise, HSE06 was 0.18 eV off on average (13% of the gap). That passed our check. Against 9 measured levels in insulators, which are less surely assigned, HSE06 gave a value for 7, and was 0.54 eV off on average (8% of the insulator's calculated gap), mostly too low. That missed our marks, but beat predicting no change between like cases. Against 36 measured valence offsets at insulators, HSE06 was 0.73 eV off on average (36% of their size), mostly too low. That missed our marks, but beat predicting no change between like cases. HSE06's isotropic hyperfine couplings were a median of 22% from 9 measured ones. That missed our marks, but beat predicting no change between like cases. A 4×4 k-mesh moved r²SCAN's formation energies of seven defects by up to 0.03 eV (about 1%) in a stack on Si that is 12 Å wide, and a Si vacancy's by 0.18 eV (about 5%) in one of 11 Å. The search for forms had one round unless the method says two, and it can miss a lower one, above all in a glass. After one round, a harder search put some charge over 0.1 eV lower in r²SCAN in 18 of 70 random defects, by 0.55 eV on average (19% of those formation energies) and up to 1.3. After two, a third round did so in 8 of 50 others, by 0.47 eV on average (23% of those formation energies) and up to 1.0. A state with fewer than two unpaired electrons had our DFT code's light search for lower electronic states, and its standard one lowered none of 180 such states. In 139 defects, VASP's r²SCAN levels on the same structures differed by 0.02 eV on average (0.8% of the first layer's HSE06 gap). In 73 cases drawn at random, a wider search from another seed found a passivated form over 0.1 eV lower in r²SCAN for 21, by up to 3.44 eV (74% of its binding energy). In 69 cases, VASP's r²SCAN binding energy on the same structures differed by 0.03 eV on average (0.5%).", "notes": ["In HSE06's charge +2, +1 and 0 the passivant isn't bonded to N237, as it is in the rest. A level between the two sorts moves the passivant, which may have a barrier.", "The lone interstitial: In HSE06's charge +1 it brings the new bonds Si75–H237 and Si84–H237. In HSE06's charge −1 it brings the new bond Si75–H237.", "Where a charge has rebonded, that goes into its binding and reaction energies too.", "At a level outside the gap of Si, one of the two charges would in time give its carrier to those bands. It stays at the defect here, since this thin cell's gap is wider or its own atoms hold it.", "Bare: In HSE06 these atoms have left their sites in the clean stack, by up to 2.3 Å: in charge +1, 0 and −1, N237. The energies and levels of such a charge include that rearrangement.", "With the passivant: In HSE06's charge −1 every held start rebonded, so that the defect left the site at which it was made, or spread into the glass. A level to a charge that stayed includes that rearrangement, which needn't be undone when the carrier returns.", "With the passivant: In HSE06 these atoms have left their sites in the clean stack, by up to 2.5 Å: in charge +2, +1 and 0, N237 and Si101. The energies and levels of such a charge include that rearrangement.", "With the passivant: In HSE06's charge −1 the defect's rebonding has left Si91 short of a bond, about 4 Å away and 3.2 Å into the Si from interface 1, Si(001) under Si₄O₅N₂. A carrier on such an atom counts as staying at the defect, but the place given and the model of the images don't follow it there. ", "With the passivant: In charge +2 it lies 0.8 Å into the Si from interface 1, Si(001) under Si₄O₅N₂.", "With the passivant: In charge −1 it lies 0.4 Å into the Si from interface 1, Si(001) under Si₄O₅N₂.", "With the passivant: In charge −2 it lies 0.8 Å into the Si from interface 1, Si(001) under Si₄O₅N₂.", "The interstitial H that some binding energies count from isn't at the named place in every charge. In HSE06 its charge −1 lies 7.4 Å into the Si."], "conventions": "Edges, levels and orbitals count from each functional's own valence edge of Si, where that layer comes nearest to the bare defect, though a lone interstitial inside that layer counts from the edge at its own place. A built-in field makes that edge vary with depth, which moves any energy that changes the charge. A binding energy is what it takes to remove the passivant, and a reaction energy is negative where passivation gives energy off. An energy at an edge or at mid-gap has the Fermi level there in Si, and each defect in its lowest held charge. Atoms keep their numbers in the clean stack, added ones follow those, and z runs across the layers. Each near atom is at its periodic image nearest the defect, so a bond may cross the cell's edge. An IAO charge is an atom's charge in our DFT code's intrinsic atomic orbitals.", "band_edges_eV": {"HSE06": {"Si": {"valence": 0.0, "conduction": 1.13}, "amorphous Si₄O₅N₂": {"valence": -2.5, "conduction": 3.5}}, "HISS": {"Si": {"valence": 0.0, "conduction": 1.41}, "amorphous Si₄O₅N₂": {"valence": -2.83, "conduction": 4.04}}, "TASK": {"Si": {"valence": 0.0, "conduction": 1.0}, "amorphous Si₄O₅N₂": {"valence": -2.38, "conduction": 4.24}}, "r²SCAN": {"Si": {"valence": 0.0, "conduction": 0.76}, "amorphous Si₄O₅N₂": {"valence": -2.1, "conduction": 2.93}}, "G₀W₀ from HSE06, in the bulk crystal, on HSE06's scale, with no like correction to the defect's levels": {"known_error": "G₀W₀'s edges aren't shown to be better than the hybrids'. It has no vertex terms or vibrations, its gap of Si is 1.41 eV, or 26% over the 1.12 measured at room temperature, and a start from r²SCAN made seven crystals' gaps 6 to 15% narrower.", "Si": {"valence": -0.55, "conduction": 0.86}}}, "binding_energy_eV": {"against a free H atom": {"with both in charge +1": {"HSE06": 1.66, "HISS": 1.71, "r²SCAN": 1.83}, "with both in charge 0": {"HSE06": 3.48, "HISS": 3.57, "r²SCAN": 3.52}, "with both in charge −1": {"HSE06": 2.11, "HISS": 2.07, "r²SCAN": 2.16}, "at the valence edge": {"HSE06": 2.5, "HISS": 2.43, "r²SCAN": 2.82}, "at mid-gap": {"HSE06": 3.06, "HISS": 3.13, "r²SCAN": 3.2}, "at the conduction edge": {"HSE06": 3.48, "HISS": 3.57, "r²SCAN": 3.52}}, "against interstitial H, as found at one place 5.5 Å into the Si": {"at the valence edge, where HSE06 gives that the charge +1": {"HSE06": 0.94, "r²SCAN": 1.4}, "at mid-gap, where HSE06 gives that the charge +1": {"HSE06": 2.07, "r²SCAN": 2.16}, "at the conduction edge, where HSE06 gives that the charge −1": {"HSE06": 2.46, "r²SCAN": 2.54}}}, "reaction_energy_at_mid-gap_eV": {"exchanging atoms with H₂ molecules": {"HSE06": -0.8, "HISS": -0.87, "r²SCAN": -0.87}}, "effect on the gap of Si": {"bare, it has a deep level in the gap; with the passivant, it is neutral across the gap": ["HSE06", "HISS", "TASK", "r²SCAN"]}, "lowest_held_charges_as_the_Fermi_level_rises_through_that_gap": {"bare": {"HSE06": ["+1", "0"], "HISS": ["+1", "0"], "TASK": ["+1", "0", "−1"], "r²SCAN": ["+1", "0"]}, "passivated": {"HSE06": ["0"], "HISS": ["0"], "TASK": ["0"], "r²SCAN": ["0"]}}, "charge_transition_levels_eV": {"bare": {"+1/0": {"HSE06": 0.98, "HISS": 1.15, "TASK": 0.75, "r²SCAN": 0.7}, "0/−1": {"HSE06": 1.13, "HISS": 1.48, "TASK": 0.98, "r²SCAN": 0.88}}, "passivated": {"+2/+1, which are never the lowest together in HSE06": {"HSE06": 0.4, "HISS": 0.48, "TASK": -0.36, "r²SCAN": 0.0}, "+2/0": {"HSE06": -0.22, "HISS": -0.12, "TASK": -0.74, "r²SCAN": -0.5}, "+1/0, which are never the lowest together in HSE06": {"HSE06": -0.83, "HISS": -0.72, "TASK": -1.12, "r²SCAN": -0.99}, "0/−1, which are never the lowest together in HSE06": {"HSE06": 2.5, "HISS": 2.99, "TASK": 2.69, "r²SCAN": 2.24}, "0/−2": {"HSE06": 2.01, "HISS": 2.39, "TASK": 1.97, "r²SCAN": 1.74}, "−1/−2, which are never the lowest together in HSE06": {"HSE06": 1.52, "HISS": 1.79, "TASK": 1.24, "r²SCAN": 1.24}}}, "agreement_of_the_functionals": {"spread_of_the_binding_energy_at_mid-gap": "0.14 eV, or 5% of HSE06's binding energy", "all_give_the_reaction_with_the_elements_one_sign": true}, "bare_at_mid-gap_in_HSE06": [{"charge": "+1", "net_spin_moment_mu_B": 0, "atoms": [{"atom": "N237", "bonds_angstrom": {"Si116": 1.771, "Si101": 1.775, "Si92": 1.786}, "bond_angles_degrees": [116.1, 120.1, 122.9], "iao_charge": -1.05}, {"atom": "Si92", "bonds_angstrom": {"N237": 1.786, "Si100": 2.387, "Si89": 2.394, "Si83": 2.429}, "bond_angles_degrees": [98.4, 101.3, 109.5, 113.8, 115.6, 118.6], "iao_charge": 0.42, "iao_charge_in_the_clean_stack": -0.02}, {"atom": "Si101", "bonds_angstrom": {"O224": 1.652, "N237": 1.775, "Si91": 2.459, "Si102": 2.589}, "bond_angles_degrees": [92.6, 99.0, 108.5, 110.7, 119.9, 128.0], "iao_charge": 0.95, "iao_charge_in_the_clean_stack": -0.12}, {"atom": "Si116", "bonds_angstrom": {"N131": 1.747, "N136": 1.767, "N237": 1.771, "Si107": 2.391}, "bond_angles_degrees": [89.6, 101.4, 108.0, 110.6, 115.0, 125.0], "iao_charge": 1.16, "iao_charge_in_the_clean_stack": 0.85}], "new_bonds_angstrom": {"Si92–N237": 1.79, "Si101–Si102": 2.59, "Si101–O224": 1.65, "Si101–N237": 1.77, "Si109–H119": 1.65, "Si116–N237": 1.77}, "broken_bonds_angstrom": {"Si92–Si101": 3.09, "Si101–Si116": 3.12}, "largest_move_of_a_host_atom_angstrom": {"within 5 Å": 1.41, "beyond": 0.34}, "included_correction_for_periodic_images_eV": 0.07}], "passivated_in_HSE06": [{"charge": "+2", "net_spin_moment_mu_B": 0, "atoms": [{"atom": "N237", "bonds_angstrom": {"Si116": 1.755, "Si101": 1.789, "Si92": 1.807}, "bond_angles_degrees": [113.4, 118.6, 126.8], "iao_charge": -1.05}, {"atom": "H238", "bonds_angstrom": {"N131": 1.035}, "iao_charge": 0.32}, {"atom": "Si92", "bonds_angstrom": {"N237": 1.807, "Si100": 2.387, "Si89": 2.392, "Si83": 2.428}, "bond_angles_degrees": [98.6, 100.6, 109.8, 114.3, 115.1, 118.8], "iao_charge": 0.4, "iao_charge_in_the_clean_stack": -0.02}, {"atom": "Si101", "bonds_angstrom": {"O224": 1.691, "N237": 1.789, "Si91": 2.459, "Si102": 2.573}, "bond_angles_degrees": [92.7, 101.0, 106.0, 109.1, 121.1, 129.1], "iao_charge": 0.89, "iao_charge_in_the_clean_stack": -0.12}, {"atom": "Si116", "bonds_angstrom": {"N136": 1.75, "N237": 1.755, "N131": 1.886, "Si107": 2.38}, "bond_angles_degrees": [87.7, 102.4, 103.5, 109.4, 116.9, 129.1], "iao_charge": 1.12, "iao_charge_in_the_clean_stack": 0.85}], "new_bonds_angstrom": {"Si92–N237": 1.81, "Si101–Si102": 2.57, "Si101–O224": 1.69, "Si101–N237": 1.79, "Si109–H119": 1.65, "Si116–N237": 1.75, "N131–H238": 1.03}, "broken_bonds_angstrom": {"Si92–Si101": 3.09, "Si101–Si116": 3.17}, "largest_move_of_a_host_atom_angstrom": {"within 5 Å": 1.41, "beyond": 0.23}, "included_correction_for_periodic_images_eV": 0.34}, {"charge": "+1", "net_spin_moment_mu_B": 1, "atoms": [{"atom": "N237", "bonds_angstrom": {"Si101": 1.797, "Si91": 1.806, "Si116": 1.827}, "bond_angles_degrees": [114.7, 118.1, 124.0], "iao_charge": -1.0}, {"atom": "H238", "bonds_angstrom": {"Si101": 1.495}, "iao_charge": -0.17}, {"atom": "Si92", "bonds_angstrom": {"Si89": 2.332, "Si83": 2.332, "Si100": 2.363}, "bond_angles_degrees": [108.2, 115.2, 119.2], "iao_charge": -0.05, "iao_charge_in_the_clean_stack": -0.02}, {"atom": "Si91", "bonds_angstrom": {"N237": 1.806, "Si103": 2.371, "Si88": 2.395, "Si82": 2.431}, "bond_angles_degrees": [103.2, 103.3, 103.7, 109.8, 116.9, 118.2], "iao_charge": 0.43, "iao_charge_in_the_clean_stack": 0.01}, {"atom": "Si101", "bonds_angstrom": {"H238": 1.495, "O224": 1.63, "N237": 1.797, "Si102": 2.493}, "bond_angles_degrees": [104.1, 104.1, 104.8, 106.6, 108.7, 127.7], "iao_charge": 1.01, "iao_charge_in_the_clean_stack": -0.12}, {"atom": "Si116", "bonds_angstrom": {"N131": 1.748, "N136": 1.81, "N237": 1.827, "Si107": 2.404}, "bond_angles_degrees": [87.0, 98.5, 106.4, 117.5, 119.8, 123.9], "iao_charge": 1.14, "iao_charge_in_the_clean_stack": 0.85}], "new_bonds_angstrom": {"Si91–N237": 1.81, "Si101–Si102": 2.49, "Si101–O224": 1.63, "Si101–N237": 1.8, "Si101–H238": 1.5, "Si109–H119": 1.68, "Si116–N237": 1.83}, "broken_bonds_angstrom": {"Si91–Si101": 3.09, "Si92–Si101": 3.53, "Si101–Si116": 3.05}, "largest_move_of_a_host_atom_angstrom": {"within 5 Å": 1.79, "beyond": 0.2}, "hirshfeld_spins": {"Si92": 0.48, "N237": 0.08}, "hyperfine_couplings_MHz": [{"atom": "Si92", "isotope": "Si-29", "isotropic": -244.4, "principal_values": [-378.8, -177.8, -176.7]}, {"atom": "Si79", "isotope": "Si-29", "isotropic": -31.2, "principal_values": [-38.6, -28.1, -26.9]}, {"atom": "N237", "isotope": "N-14", "isotropic": 28.9, "principal_values": [24.7, 24.9, 37.3]}, {"atom": "Si89", "isotope": "Si-29", "isotropic": 15.1, "principal_values": [12.7, 15.6, 17.1]}], "localised_orbitals": [{"eV": -0.1, "spin": "up", "filling": 1.0, "share_on_the_near_atoms": 0.54, "largest_shares": {"Si92": 0.34, "N237": 0.07}}], "included_correction_for_periodic_images_eV": 0.08}, {"charge": "0", "net_spin_moment_mu_B": 0, "atoms": [{"atom": "N237", "bonds_angstrom": {"Si116": 1.762, "Si101": 1.78, "Si92": 1.787}, "bond_angles_degrees": [116.2, 120.0, 123.6], "iao_charge": -1.05}, {"atom": "H238", "bonds_angstrom": {"Si109": 1.492}, "iao_charge": -0.14}, {"atom": "Si92", "bonds_angstrom": {"N237": 1.787, "Si89": 2.385, "Si100": 2.39, "Si83": 2.437}, "bond_angles_degrees": [98.7, 101.7, 112.2, 112.6, 114.5, 117.7], "iao_charge": 0.41, "iao_charge_in_the_clean_stack": -0.02}, {"atom": "Si101", "bonds_angstrom": {"O224": 1.653, "N237": 1.78, "Si91": 2.456, "Si102": 2.59}, "bond_angles_degrees": [90.9, 99.3, 108.2, 110.7, 120.5, 129.2], "iao_charge": 0.95, "iao_charge_in_the_clean_stack": -0.12}, {"atom": "Si116", "bonds_angstrom": {"N131": 1.75, "N237": 1.762, "N136": 1.767, "Si107": 2.387}, "bond_angles_degrees": [89.4, 101.6, 109.0, 110.9, 115.5, 123.8], "iao_charge": 1.16, "iao_charge_in_the_clean_stack": 0.85}], "new_bonds_angstrom": {"Si92–N237": 1.79, "Si101–Si102": 2.59, "Si101–O224": 1.65, "Si101–N237": 1.78, "Si109–H238": 1.49, "Si116–N237": 1.76}, "broken_bonds_angstrom": {"Si92–Si101": 3.09, "Si101–Si116": 3.12}, "largest_move_of_a_host_atom_angstrom": {"within 5 Å": 1.41, "beyond": 0.22}, "included_correction_for_periodic_images_eV": 0.0, "near_atoms_angstrom": {"H238": [1.01, -0.62, 0.66], "N237": [-1.01, 0.62, -0.66], "Si101": [0.36, 1.71, -0.34], "Si92": [-0.88, -0.61, -1.95], "Si109": [1.08, -2.1, 0.48], "O224": [0.43, 2.1, 1.27], "Si116": [-2.57, 0.74, 0.15], "Si100": [-0.93, -2.64, -0.7], "N136": [-2.99, -0.84, 0.83], "O231": [-1.18, -0.92, 2.85], "N131": [-2.38, 1.36, 1.78], "Si102": [2.88, 1.35, -0.79], "Si178": [-2.56, -0.26, 2.34], "O222": [1.43, -2.66, 1.97], "Si83": [1.03, -0.48, -3.46], "Si95": [3.03, -0.49, -2.25], "O206": [0.59, 0.91, 3.69], "Si91": [-0.49, 3.33, -1.97], "Si105": [3.0, -2.4, -0.87], "Si89": [-2.63, -0.51, -3.58], "Si107": [-4.6, 1.34, -0.95]}}, {"charge": "−1", "net_spin_moment_mu_B": 1, "atoms": [{"atom": "N237", "bonds_angstrom": {"H238": 1.017, "Si101": 1.737, "Si109": 1.74}, "bond_angles_degrees": [105.4, 107.0, 147.5], "iao_charge": -1.0}, {"atom": "H238", "bonds_angstrom": {"N237": 1.017}, "iao_charge": 0.29}, {"atom": "Si91", "bonds_angstrom": {"Si103": 2.369, "Si82": 2.394, "Si88": 2.472}, "bond_angles_degrees": [95.4, 98.1, 99.6], "iao_charge": -0.18, "iao_charge_in_the_clean_stack": 0.01}, {"atom": "Si101", "bonds_angstrom": {"O224": 1.657, "N237": 1.737, "Si102": 2.358}, "bond_angles_degrees": [100.0, 107.5, 115.6], "iao_charge": 0.85, "iao_charge_in_the_clean_stack": -0.12}, {"atom": "Si92", "bonds_angstrom": {"Si89": 2.366, "Si100": 2.421, "Si83": 2.503, "Si116": 2.594}, "bond_angles_degrees": [96.3, 96.8, 98.6, 104.9, 113.3, 146.1], "iao_charge": -0.02, "iao_charge_in_the_clean_stack": -0.02}, {"atom": "Si116", "bonds_angstrom": {"N136": 1.794, "N131": 1.833, "Si107": 2.348, "Si92": 2.594}, "bond_angles_degrees": [85.8, 94.0, 105.0, 108.4, 112.2, 138.0], "iao_charge": 0.77, "iao_charge_in_the_clean_stack": 0.85}], "new_bonds_angstrom": {"Si92–Si116": 2.59, "Si101–Si102": 2.36, "Si101–O224": 1.66, "Si101–N237": 1.74, "Si109–N237": 1.74, "N237–H238": 1.02}, "broken_bonds_angstrom": {"Si91–Si101": 2.96, "Si92–Si101": 3.42, "Si101–Si116": 3.62}, "largest_move_of_a_host_atom_angstrom": {"within 5 Å": 2.08, "beyond": 0.24}, "hirshfeld_spins": {"Si101": 0.2, "Si91": 0.12, "Si88": 0.09, "Si102": 0.09}, "hyperfine_couplings_MHz": [{"atom": "Si101", "isotope": "Si-29", "isotropic": -446.6, "principal_values": [-495.8, -423.8, -420.1]}, {"atom": "Si91", "isotope": "Si-29", "isotropic": -299.4, "principal_values": [-317.0, -299.2, -282.1]}, {"atom": "Si88", "isotope": "Si-29", "isotropic": -155.8, "principal_values": [-172.6, -149.5, -145.2]}, {"atom": "Si102", "isotope": "Si-29", "isotropic": -132.5, "principal_values": [-148.0, -126.6, -122.9]}], "localised_orbitals": [{"eV": 1.15, "spin": "up", "filling": 1.0, "share_on_the_near_atoms": 0.39, "largest_shares": {"Si101": 0.16, "Si91": 0.13, "Si88": 0.09, "Si102": 0.08}}], "included_correction_for_periodic_images_eV": 0.01}, {"charge": "−2", "net_spin_moment_mu_B": 0, "atoms": [{"atom": "N237", "bonds_angstrom": {"H238": 1.022, "Si109": 1.728, "Si101": 1.778}, "bond_angles_degrees": [104.2, 109.2, 144.6], "iao_charge": -0.98}, {"atom": "H238", "bonds_angstrom": {"N237": 1.022}, "iao_charge": 0.28}, {"atom": "Si92", "bonds_angstrom": {"Si89": 2.349, "Si83": 2.381, "Si100": 2.425}, "bond_angles_degrees": [102.9, 106.8, 110.0], "iao_charge": -0.2, "iao_charge_in_the_clean_stack": -0.02}, {"atom": "Si101", "bonds_angstrom": {"O224": 1.755, "N237": 1.778, "Si116": 2.306, "Si91": 2.542}, "bond_angles_degrees": [91.9, 94.1, 98.7, 106.0, 112.8, 147.1], "iao_charge": 0.78, "iao_charge_in_the_clean_stack": -0.12}], "new_bonds_angstrom": {"Si101–O224": 1.76, "Si101–N237": 1.78, "Si109–N237": 1.73, "N237–H238": 1.02}, "broken_bonds_angstrom": {"Si92–Si101": 2.69}, "largest_move_of_a_host_atom_angstrom": {"within 5 Å": 1.07, "beyond": 0.29}, "localised_orbitals": [{"eV": 0.6, "spin": "both", "filling": 1.0, "share_on_the_near_atoms": 0.55, "largest_shares": {"Si92": 0.24, "Si101": 0.1, "Si116": 0.06, "Si83": 0.04}}, {"eV": 1.01, "spin": "both", "filling": 1.0, "share_on_the_near_atoms": 0.63, "largest_shares": {"Si102": 0.34, "Si111": 0.06, "H238": 0.06}}], "included_correction_for_periodic_images_eV": 0.22}], "hydrogen's_vibrations_in_r²SCAN": {"charge": "0", "stretches_with_only_that_bond's_atoms_moving_per_cm": [{"bond": "Si109–H238", "length_angstrom": 1.492, "with_H": {"harmonic": 2151, "anharmonic_fundamental": 2079}, "with_D": {"harmonic": 1548, "anharmonic_fundamental": 1510}}], "harmonic_modes_of_its_H_with_all_other_atoms_held_per_cm": [646, 818, 2121], "their_zero_point_energy_eV": {"H": 0.222, "D": 0.157}}, "higher_forms_with_the_passivant": {"charge +2": {"r²SCAN": [{"eV_higher": 0.21, "net_spin_moment_mu_B": 0, "new_bonds_angstrom": {"Si92–N237": 1.81, "Si101–Si102": 2.58, "Si101–O224": 1.65, "Si101–N237": 1.8, "Si109–H119": 1.64, "Si116–N237": 1.74, "N136–H238": 1.03}, "broken_bonds_angstrom": {"Si92–Si101": 3.09, "Si101–Si116": 3.08}}, {"eV_higher": 1.22, "net_spin_moment_mu_B": 0, "new_bonds_angstrom": {"Si92–N237": 1.8, "Si101–Si102": 2.58, "Si101–O224": 1.66, "Si101–N237": 1.78, "Si109–H119": 1.64, "Si116–N237": 1.76, "O231–H238": 0.98}, "broken_bonds_angstrom": {"Si92–Si101": 3.11, "Si101–Si116": 3.1}}, {"eV_higher": 3.45, "net_spin_moment_mu_B": 0, "new_bonds_angstrom": {"Si101–N237": 2.0, "Si102–N237": 2.11, "Si109–H119": 1.64, "O224–N237": 1.46, "N237–H238": 1.03}}]}, "charge +1": {"r²SCAN": [{"eV_higher": 0.85, "net_spin_moment_mu_B": 1, "new_bonds_angstrom": {"Si92–N237": 1.79, "Si100–H238": 1.61, "Si101–Si102": 2.59, "Si101–O224": 1.65, "Si101–N237": 1.79, "Si109–H238": 1.7, "Si116–N237": 1.77}, "broken_bonds_angstrom": {"Si92–Si101": 3.09, "Si100–Si109": 3.15, "Si101–Si116": 3.11}}, {"eV_higher": 1.07, "net_spin_moment_mu_B": 1, "new_bonds_angstrom": {"Si92–N237": 1.77, "Si101–O224": 1.68, "Si101–N237": 1.73, "Si109–H119": 1.64, "N237–H238": 1.02}, "broken_bonds_angstrom": {"Si92–Si101": 3.11}}, {"eV_higher": 1.61, "net_spin_moment_mu_B": 1, "new_bonds_angstrom": {"Si92–N237": 1.8, "Si101–Si102": 2.58, "Si101–O224": 1.66, "Si101–N237": 1.78, "Si116–N237": 1.75, "O231–H238": 0.99}, "broken_bonds_angstrom": {"Si92–Si101": 3.1, "Si101–Si116": 3.11}}, {"eV_higher": 1.89, "net_spin_moment_mu_B": 1, "new_bonds_angstrom": {"Si102–O224": 1.7, "Si102–N237": 1.78, "Si109–N237": 1.76, "N237–H238": 1.02}, "broken_bonds_angstrom": {"Si94–Si102": 2.76, "Si95–Si102": 3.21}}]}, "charge 0": {"r²SCAN": [{"eV_higher": 1.27, "net_spin_moment_mu_B": 0, "new_bonds_angstrom": {"Si101–Si102": 2.37, "Si101–O224": 1.64, "Si101–N237": 1.73, "Si109–N237": 1.76, "N237–H238": 1.02}, "broken_bonds_angstrom": {"Si91–Si101": 2.84, "Si92–Si101": 3.46, "Si101–Si116": 3.64}}, {"eV_higher": 1.55, "net_spin_moment_mu_B": 0, "new_bonds_angstrom": {"Si91–N237": 1.74, "Si92–Si116": 2.61, "Si101–Si102": 2.45, "Si101–O224": 1.63, "Si101–N237": 1.74, "Si101–H238": 1.51, "Si109–H119": 1.69, "Si116–N237": 1.97}, "broken_bonds_angstrom": {"Si91–Si101": 3.11, "Si92–Si101": 3.47, "Si101–Si116": 3.01}}, {"eV_higher": 1.9, "net_spin_moment_mu_B": 0, "new_bonds_angstrom": {"Si101–O224": 1.74, "Si102–N237": 1.8, "Si109–N237": 1.79, "N237–H238": 1.01}}, {"eV_higher": 1.99, "net_spin_moment_mu_B": 0, "new_bonds_angstrom": {"Si101–N237": 1.86, "Si102–N237": 1.86, "Si109–N237": 1.85, "O224–H238": 0.98}}, {"eV_higher": 2.07, "net_spin_moment_mu_B": 0, "new_bonds_angstrom": {"Si101–N237": 1.71, "Si102–N237": 1.7, "Si109–H119": 1.69, "O224–H238": 1.05}}, {"eV_higher": 2.35, "net_spin_moment_mu_B": 0, "new_bonds_angstrom": {"Si101–O224": 1.78, "Si101–N237": 1.81, "Si109–N237": 1.76, "N237–H238": 1.02}}, {"eV_higher": 2.47, "net_spin_moment_mu_B": 0, "new_bonds_angstrom": {"Si92–N237": 1.76, "Si101–O224": 1.68, "Si101–N237": 1.73, "Si109–H119": 1.65, "N237–H238": 1.02}, "broken_bonds_angstrom": {"Si92–Si101": 3.12}}, {"eV_higher": 2.77, "net_spin_moment_mu_B": 0, "new_bonds_angstrom": {"Si102–O224": 1.77, "Si102–N237": 1.81, "Si109–N237": 1.75, "N237–H238": 1.02}, "broken_bonds_angstrom": {"Si95–Si102": 2.72}}, {"eV_higher": 3.95, "net_spin_moment_mu_B": 0, "new_bonds_angstrom": {"Si101–N237": 1.82, "Si102–N237": 1.84, "Si109–H238": 1.48, "O224–N237": 1.49}}]}, "charge −1": {"r²SCAN": [{"eV_higher": 0.27, "net_spin_moment_mu_B": 1, "new_bonds_angstrom": {"Si101–O224": 1.78, "Si101–N237": 1.8, "Si109–N237": 1.74, "N237–H238": 1.02}}, {"eV_higher": 0.61, "net_spin_moment_mu_B": 1, "new_bonds_angstrom": {"Si101–O224": 1.69, "Si101–N237": 1.76, "Si109–N237": 1.74, "N237–H238": 1.04}, "broken_bonds_angstrom": {"Si92–Si101": 3.06}}, {"eV_higher": 0.67, "net_spin_moment_mu_B": 1, "new_bonds_angstrom": {"Si101–N237": 1.73, "Si109–N237": 1.71, "O224–H238": 1.03}}, {"eV_higher": 0.78, "net_spin_moment_mu_B": 1, "new_bonds_angstrom": {"Si102–O224": 1.78, "Si102–N237": 1.8, "Si109–N237": 1.74, "N237–H238": 1.02}, "broken_bonds_angstrom": {"Si95–Si102": 2.72}}]}, "charge −2": {"r²SCAN": [{"eV_higher": 0.6, "net_spin_moment_mu_B": 0, "new_bonds_angstrom": {"Si101–N237": 1.72, "Si109–N237": 1.69, "O224–H238": 1.04}}, {"eV_higher": 0.79, "net_spin_moment_mu_B": 0, "new_bonds_angstrom": {"Si102–N237": 1.72, "Si109–N237": 1.7, "O224–H238": 1.02}}]}}, "run_times": ["r²SCAN relaxation in our DFT code, 33 runs (236 to 237 atoms): 60 to 641 s each on 16 vCPUs (AMD EPYC, AMD EPYC 9755, AMD EPYC 9R45, Intel Xeon, Intel Xeon 6975P-C).", "search of the defect's forms with the learned potential PET-MAD, 6 runs (236 to 237 atoms): 259 to 769 s each on 16 vCPUs (AMD EPYC, Intel Xeon).", "r²SCAN single point with a search for lower states in our DFT code, 4 runs (236 to 237 atoms): 93 to 255 s each on 16 vCPUs (AMD EPYC, Intel Xeon).", "r²SCAN rough single points on the proposed forms in our DFT code, 21 runs (236 to 237 atoms): 59 to 181 s each on 16 vCPUs (AMD EPYC, AMD EPYC 9755, Intel Xeon, Intel Xeon 6975P-C).", "r²SCAN relaxation in our DFT code, 111 runs (236 to 237 atoms): 10 to 33 s each on one H100.", "relaxations with a learned potential, and not DFT, 22 runs (236 to 237 atoms): 3 to 14 s each on one shared H100.", "r²SCAN single point with a search for lower states in our DFT code, 15 runs (236 to 237 atoms): 10 to 21 s each on one H100.", "HSE06 relaxation in our DFT code, 4 runs (236 to 237 atoms): 244 to 1,183 s each on 16 vCPUs (AMD EPYC, Intel Xeon).", "HSE06 single point with a search for lower states in our DFT code (236 atoms): 29 s on one H200.", "HSE06 relaxation in our DFT code, 9 runs (236 to 237 atoms): 13 to 30 s each on one H100.", "HSE06 single point with a search for lower states in our DFT code, 8 runs (236 to 237 atoms): 29 to 42 s each on one H100.", "HISS single point with a search for lower states in our DFT code, 8 runs (236 to 237 atoms): 44 to 86 s each on one H100.", "HISS single point with a search for lower states in our DFT code (236 atoms): 48 s on one H200.", "TASK single point with a search for lower states in our DFT code, 8 runs (236 to 237 atoms): 10 to 17 s each on one H100.", "TASK single point with a search for lower states in our DFT code (236 atoms): 90 s on 16 vCPUs (AMD EPYC).", "r²SCAN displacements of hydrogen in our DFT code (237 atoms): 467 s on 16 vCPUs (AMD EPYC 9755).", "HSE06 single point with a search for lower states in our DFT code, 3 runs (237 atoms): 713 to 1,080 s each on 32 vCPUs (Intel Xeon)."]}